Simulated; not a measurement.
{"title": "SH* → S* + H*, at a threefold atom at the trench's edge and the dimer atom that it bears (Ga–SH and As–H) on GaAs(001)-β2(2×4)", "sort": "decomposition of an adsorbed fragment", "process": "epitaxy on GaAs from the vapour, or its doping, pretreatment or contamination", "equation": "SH* → S* + H*", "surface": "GaAs(001)-β2(2×4): two As dimers on top and one in a trench. It is clean but for the reacting site. The site is a threefold atom at the trench's edge and the dimer atom that it bears (Ga and As), of which the first bears SH and the second H. In the equation, * marks a group on the surface.", "series": [{"series": "decomposition of an adsorbed fragment, as the reaction changes (crystal: GaAs; face: (001)-β2(2×4); cover of the other sites: none; site: a threefold atom at the trench's edge and the dimer atom that it bears; other atom's group: H)", "what_changes": "the reaction", "here": "SH* → S* + H*, at a threefold atom at the trench's edge and the dimer atom that it bears (Ga–SH and As–H)"}], "method": {"slab": "The slab has 7 atomic layers, and was built at the bulk's r²SCAN+rVV10 lattice constants. Its lowest two layers are held, as is the underside's ending of H on three dangling bonds in four. The top's reconstruction and cover were chosen, and weren't tested against others. For this record DFT relaxed all but the 56 held atoms of the slab's 127 (Ga₄₄As₅₆H₂₆S), in a periodic cell of 15.97 by 15.97 Å at 90° (2.55 nm²) that is 22.5 Å high.", "dft": "Plane-wave PAW DFT in our DFT code, with a cutoff of 510 eV (around which the plane waves fade out), the single k-point (0.25, 0.25), Gaussian smearing of 0.02 eV and a dipole correction. Structures were converged on r²SCAN+rVV10's own forces, to 0.03 eV/Å unless a doubt says otherwise, by our optimiser, in which a learned potential only chooses the next point. Each energy is then a single point with a search for lower electronic states, magnetic ones included. The values in HSE06-D3(BJ), rev-vdW-DF2, RPBE and ωB97M-V are such single points on r²SCAN+rVV10's structures, and not those methods' own minima or saddles. RPBE has no dispersion term, so can put a state that dispersion binds, as it does a large adsorbed molecule, far too high.", "search": "Paths were searched with the potential PET-MAD (PET-MAD-S 1.6, learned from r²SCAN without spin), with D3(BJ) added. From 18 choices of reacting atoms it relaxed 98 poses with the bonds half made, tried to climb from 16 of them to saddles, and drove the bonds from 10 other starts, and found 22 paths, repeats included. The choices were of these sorts: the group's H moves to a surface As atom that is three or more bonds from its site, and its S atom bonds to a surface As atom that is bonded to its site; the group's H moves to a surface As atom that is three or more bonds from its site, and its S atom bonds to a surface Ga atom that is two bonds from its site; the group's H moves to a surface Ga atom that is two bonds from its site, and its S atom bonds to a surface As atom that is bonded to its site; the group's H moves to a surface Ga atom that is two bonds from its site, and its S atom bonds to a surface Ga atom that is two bonds from its site. 3 of the lowest paths were then tried in DFT. The record gives one that runs downhill from the gas if there is one, and otherwise the lowest, preferring those without side reactions. Each saddle has a negative curvature in DFT, and was followed down on both sides. A lower path, or another reaction altogether, may exist.", "zero_point_terms": "They are harmonic, from the vibrations of 11 atoms at and around the reacting bonds, with all the others held. Each is for r²SCAN+rVV10's own states, and needn't suit a method whose value is between others.", "warnings": "The optimiser's points go through the program's interface for dynamics, which can warn of a trajectory's energy whenever the search jumps to an unrelated structure. A real change of electronic state at a given structure shows against its single point, and is then listed as a doubt."}, "known_errors": ["This sort of step missed our check against measurements. Against a barrier that we estimated from the measured lifetime of SiH₃ on Si(001) and an assumed prefactor, with zero-point terms added and the lowest of our mechanisms, r²SCAN+rVV10 was 0.34 eV too low (36% of its size). On the same structures the error was 0.34 eV (37%) in HSE06-D3(BJ), 0.53 eV (56%) in rev-vdW-DF2, 0.40 eV (43%) in RPBE.", "In 94 random steps of this kind, a second search with two to four times the tries found a path more than 0.1 eV lower, or one with no barrier, in 6, where barriers averaged 1.0 eV. Six slower ones hadn't ended, and neither search can find a mechanism that wasn't among its routes.", "On our structures, mostly of non-metals, VASP's single points repeated 133 of r²SCAN+rVV10's barriers to 0.008 eV on average (1% of their mean size), and 159 reaction energies to 0.012 eV (1%). A finer k-mesh moved such values by under 0.01 eV on average (under 1%), and by 0.17 eV at most.", "Energies are electronic ones, extrapolated to no smearing, with no zero-point, thermal or entropy terms and no spin–orbit coupling. They hold for this slab and coverage, and the slab's size wasn't varied for this case."], "reacting_bonds": {"site_and_mechanism": "the group's H moves to a surface As atom that is three or more bonds from its site, and its S atom bonds to a surface Ga atom that is two bonds from its site", "bonds_to_form": ["H127–As32", "S126–Ga17"], "bonds_to_break": ["S126–H127"]}, "outcome": "One saddle was found on the path.", "values": [{"quantity": "barrier", "definition": "The energy of the saddle less that of the surface before the step.", "eV": {"r²SCAN+rVV10": 0.89, "HSE06-D3(BJ)": 0.94, "rev-vdW-DF2": 0.83, "RPBE": 0.91, "ωB97M-V": 1.23}, "agreement": "The slab's 4 methods with dispersion span 0.40 eV, or 45% of r²SCAN+rVV10's value.", "zero_point_term_to_add_eV": {"r²SCAN+rVV10": -0.07}}, {"quantity": "reverse barrier", "definition": "The energy of the saddle less that of the path's end.", "eV": {"r²SCAN+rVV10": 0.19, "HSE06-D3(BJ)": 0.23, "rev-vdW-DF2": 0.12, "RPBE": 0.15, "ωB97M-V": 0.45}, "agreement": "The slab's 4 methods with dispersion span 0.33 eV, or 174% of r²SCAN+rVV10's value.", "zero_point_term_to_add_eV": {"r²SCAN+rVV10": -0.08}}, {"quantity": "reaction energy", "definition": "The energy of the path's end less that of the surface before the step. It's negative where the step releases energy. The product is the minimum in which this path ends, and may not be the lowest.", "eV": {"r²SCAN+rVV10": 0.7, "HSE06-D3(BJ)": 0.7, "rev-vdW-DF2": 0.71, "RPBE": 0.76, "ωB97M-V": 0.78}, "agreement": "The slab's 4 methods with dispersion agree on the sign, and span 0.08 eV, or 11% of r²SCAN+rVV10's value. RPBE, without dispersion, has the same sign as r²SCAN+rVV10.", "zero_point_term_to_add_eV": {"r²SCAN+rVV10": 0.01}}], "rate_constants": {"about": "log₁₀ of rates in s⁻¹ over one saddle at one site, by harmonic transition-state theory. Each takes its method's energies, and r²SCAN+rVV10's quantum vibrations of the atoms that the zero-point terms cover, with those under 50 cm⁻¹ raised to that. The spread is that of the methods with dispersion. It isn't the whole error, since tunnelling, other paths, anharmonic motion and the other atoms' entropy are left out. None is given where a barrier is too low for the theory, or from a molecule that the method binds by under 3kT. They haven't been checked against measurements, and aren't rates of growth or etching.", "tables": [{"of": "From the surface before the step over the saddle.", "rates": [{"celsius": 400, "log10_per_second": {"r²SCAN+rVV10": 5.3, "HSE06-D3(BJ)": 5.0, "rev-vdW-DF2": 5.8, "RPBE": 5.2, "ωB97M-V": 2.8}, "spread_in_decades": 3.0}, {"celsius": 550, "log10_per_second": {"r²SCAN+rVV10": 6.4, "HSE06-D3(BJ)": 6.2, "rev-vdW-DF2": 6.8, "RPBE": 6.3, "ωB97M-V": 4.4}, "spread_in_decades": 2.4}, {"celsius": 700, "log10_per_second": {"r²SCAN+rVV10": 7.2, "HSE06-D3(BJ)": 7.0, "rev-vdW-DF2": 7.6, "RPBE": 7.1, "ωB97M-V": 5.5}, "spread_in_decades": 2.1}]}, {"of": "Backwards from the path's end over the saddle.", "rates": [{"celsius": 400, "log10_per_second": {"r²SCAN+rVV10": 11.8, "HSE06-D3(BJ)": 11.5, "rev-vdW-DF2": null, "RPBE": 12.1, "ωB97M-V": 9.8}}, {"celsius": 550, "log10_per_second": {"r²SCAN+rVV10": 12.0, "HSE06-D3(BJ)": 11.7, "rev-vdW-DF2": null, "RPBE": 12.2, "ωB97M-V": 10.4}}, {"celsius": 700, "log10_per_second": {"r²SCAN+rVV10": 12.1, "HSE06-D3(BJ)": 11.9, "rev-vdW-DF2": null, "RPBE": 12.3, "ωB97M-V": 10.8}}]}]}, "notes": ["A separate search over sites and conformers found no product of this equation alone that lies more than 0.05 eV below this path's."], "states": {"about": "All of these are r²SCAN+rVV10's, unless a key names another method. An atom's number is its place in the cell, and a bonded neighbour is any atom within about 1.3 times the sum of the covalent radii, which at a saddle can be a mere contact. Energies count from the surface before the step, with any arriving gas far away. An imaginary wavenumber is from DFT's curvature along a direction that the optimiser's model gave, so its size is a lower limit. Stiff vibrations are the harmonic ones above 1300 cm⁻¹, of the atoms around the reacting bonds alone. Bader's charges are left out where their basins were doubtful, and on a slab with covalent bonds between like atoms, where their signs can mislead. Löwdin's are on another scale, and are too positive by the electrons that their orbitals miss, as their mean shows. A slab's gap and edges are those of the whole thin slab at its k-points, surface states and underside included, so they aren't the material's own. Those points omit Γ, so they can overstate even the slab's gap, and serve only to compare states. The dipole is the whole cell's, and is positive where its positive end is on top.", "in_order": [{"state": "the surface before the step", "is": "a minimum", "energy_eV": 0.0, "lengths_Å": {"H127–As32": 5.12, "S126–Ga17": 4.64, "S126–H127": 1.34}, "stiff_vibrations_per_cm": [2676], "bonded_neighbours_Å": {"Ga17": "As6 2.40, As31 2.40, As35 2.44", "As32": "Ga48 2.45, Ga45 2.46, As36 2.54", "S126": "H127 1.34, Ga14 2.24", "H127": "S126 1.34"}, "loewdin_charges_e": {"Ga17": 0.24, "As32": -0.06, "S126": -0.24, "H127": 0.15, "mean of all atoms": 0.03}, "gap_eV": {"r²SCAN+rVV10": 1.55, "HSE06-D3(BJ)": 1.99}, "band_edges_from_the_vacuum_eV": {"r²SCAN+rVV10": {"highest_filled": -5.26, "lowest_empty": -3.71}, "HSE06-D3(BJ)": {"highest_filled": -5.48, "lowest_empty": -3.48}}, "dipole_e_Å": -0.72}, {"state": "the path's start", "is": "a minimum", "energy_eV": 0.0, "lengths_Å": {"H127–As32": 2.85, "S126–Ga17": 4.64, "S126–H127": 1.35}}, {"state": "the saddle", "is": "a saddle", "energy_eV": 0.89, "lengths_Å": {"H127–As32": 1.65, "S126–Ga17": 2.44, "S126–H127": 1.94}, "angles_deg": {"S126–H127–As32": 157, "H127–S126–Ga17": 101}, "imaginary_wavenumber_per_cm": 434, "bonded_neighbours_Å": {"Ga17": "As31 2.42, As6 2.46, As35 2.63, S126 2.44", "As32": "H127 1.65, Ga48 2.46, Ga45 2.51, As36 2.51", "S126": "Ga14 2.35, Ga17 2.44", "H127": "As32 1.65"}, "loewdin_charges_e": {"Ga17": 0.2, "As32": 0.06, "S126": -0.3, "H127": 0.08, "mean of all atoms": 0.03}, "gap_eV": {"r²SCAN+rVV10": 1.51, "HSE06-D3(BJ)": 1.96}, "dipole_e_Å": -0.86}, {"state": "the path's end", "is": "a minimum", "energy_eV": 0.7, "lengths_Å": {"H127–As32": 1.51, "S126–Ga17": 2.37, "S126–H127": 2.93}, "stiff_vibrations_per_cm": [2210], "bonded_neighbours_Å": {"Ga17": "S126 2.37, As31 2.42, As6 2.46, As35 2.69", "As32": "H127 1.51, Ga45 2.48, Ga48 2.48, As36 2.49", "S126": "Ga14 2.29, Ga17 2.37", "H127": "As32 1.51"}, "loewdin_charges_e": {"Ga17": 0.21, "As32": 0.18, "S126": -0.37, "H127": 0.07, "mean of all atoms": 0.03}, "gap_eV": {"r²SCAN+rVV10": 1.55, "HSE06-D3(BJ)": 2.0}, "dipole_e_Å": -0.93}]}, "structures": {"about": "Positions in Å of the reacting groups and the atoms that hold them, with the vacuum along +z. The slab is periodic in its plane, so two bonded atoms may be printed a cell apart. The minima and saddles are r²SCAN+rVV10's.", "the path's start": "As6 8.03 9.28 15.60; Ga14 10.15 6.14 14.04; Ga17 9.51 9.84 13.80; As31 10.14 7.97 12.42; As32 14.07 8.73 12.80; As35 10.09 11.98 12.77; As36 14.03 11.27 12.81; Ga45 15.78 8.09 11.16; Ga48 12.30 8.07 11.23; S126 11.94 6.21 15.39; H127 12.57 7.15 14.64", "the saddle": "As6 8.06 9.28 15.61; Ga14 10.19 6.44 13.99; Ga17 9.98 9.52 14.09; As31 9.96 8.02 12.19; As32 13.96 8.78 12.59; As35 10.15 11.85 12.90; As36 14.01 11.28 12.82; Ga45 15.88 8.03 11.16; Ga48 12.13 8.08 11.11; S126 11.60 7.97 15.07; H127 13.13 8.30 13.94", "the path's end": "As6 7.98 9.27 15.65; Ga14 10.14 6.42 14.07; Ga17 9.95 9.45 14.19; As31 9.89 8.00 12.25; As32 14.01 8.83 12.44; As35 10.14 11.82 12.93; As36 14.04 11.30 12.81; Ga45 15.93 8.06 11.09; Ga48 12.03 8.04 11.17; S126 11.48 7.92 15.16; H127 14.07 8.33 13.86"}, "run_times": ["relaxations with the learned potential PET-MAD and D3(BJ) (127 atoms): 66 s on 8 vCPUs (AMD EPYC).", "search for the step's paths with the learned potential PET-MAD and D3(BJ) (127 atoms): 1,514 s on 16 vCPUs (AMD EPYC).", "r²SCAN+rVV10 relaxation in our DFT code, with the learned potential PET-MAD choosing the steps, 4 runs (127 atoms): 93 to 421 s each on 16 vCPUs (AMD EPYC, Intel Xeon).", "r²SCAN+rVV10 single point in our DFT code, with a search for lower electronic states, 7 runs (127 atoms): 176 to 444 s each on 16 vCPUs (AMD EPYC, AMD EPYC 9755, Intel Xeon).", "r²SCAN+rVV10 search for saddles and their ends in our DFT code, with the learned potential PET-MAD choosing the steps (127 atoms): 4,846 s on 16 vCPUs (Intel Xeon).", "rev-vdW-DF2 single point in our DFT code, with a search for lower electronic states (127 atoms): 148 s on 16 vCPUs (AMD EPYC).", "RPBE single point in our DFT code, with a search for lower electronic states (127 atoms): 158 s on 16 vCPUs (Intel Xeon).", "HSE06-D3(BJ) single point in our DFT code, with a search for lower electronic states (127 atoms): 49 s on one H100.", "ωB97M-V single point in our DFT code, with a search for lower electronic states (127 atoms): 95 s on one H100.", "rev-vdW-DF2 single points on 2 structures in our DFT code, with a search for lower electronic states (127 atoms): 581 s on 16 vCPUs (AMD EPYC).", "RPBE single points on 2 structures in our DFT code, with a search for lower electronic states (127 atoms): 832 s on 16 vCPUs (Intel Xeon).", "HSE06-D3(BJ) single points on 2 structures in our DFT code, with a search for lower electronic states (127 atoms): 82 s on one H100.", "ωB97M-V single points on 2 structures in our DFT code, with a search for lower electronic states (127 atoms): 205 s on one H100.", "r²SCAN+rVV10 force constants by finite differences in our DFT code, 3 runs (127 atoms): 1,481 to 3,345 s each on 16 vCPUs (AMD EPYC, Intel Xeon).", "search for the lowest product with the learned potential PET-MAD and D3(BJ) (127 atoms): 469 s on 16 vCPUs (AMD EPYC)."]}